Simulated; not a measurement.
{"reaction": "Zn(NEt2)2 + NH3 → Zn(NH2)(NEt2) + HNEt2", "what": "Exchange of NEt2 in bis(diethylamido)zinc with NH3, in the gas", "ligands": {"NEt2": "diethylamido", "NH2": "amido"}, "about": "Each species is calculated as one uncharged molecule in vacuum, in its lowest form found, whatever its form in a real solid, liquid or vapour. Molecules are chosen to fill series, and some have never been made.", "series": ["Exchange of NEt2 in M(NEt2)2 with NH3, in the gas", "Exchange of X in ZnX2 with NH3, in the gas", "Exchange of NEt2 in Zn(NEt2)2 with a co-reactant, in the gas"], "method": {"program": "The DFT code, in Gaussian basis sets, with all electrons and scalar relativity (X2C).", "structures": "Shapes, conformers and spins were searched with the learned potential OrbMol-v2. The lowest few of each spin were then relaxed in PBE0-D3(BJ), which also gave the harmonic vibrations. That used x2c-TZVPPall on C and H, and the energies' basis on other atoms.", "energies": "Single points on those structures, each with a search for lower electronic states, in x2c-TZVPPall (quadruple zeta from K on) with added diffuse functions, and with no counterpoise correction. Open shells are unrestricted, and so is a singlet where that lowers it. Each species has the spin that is lowest in ωB97M-V, which is the main method. ωB97M(2) is a double hybrid.", "CCSD(T)": "On restricted Hartree–Fock orbitals, in x2c-TZVPPall, plus MP2's change on going to x2c-QZVPPall with added diffuse functions. Hf to Hg instead have cc-pwCVTZ-PP and cc-pwCVQZ-PP, with core potentials. The valence is correlated, with any shells just under it, and the rest is frozen. It isn't extrapolated to a complete basis.", "thermal_terms": "An ideal gas at 1 bar, of rigid rotors with PBE0-D3(BJ)'s unscaled harmonic vibrations. The entropy of modes under about 100 cm⁻¹ is damped by Grimme's formula. Only one conformer counts, so entropies and free energies of floppy molecules are rough. All the methods share these terms, and the spin–orbit shift.", "charges_and_bond_orders": "Intrinsic charges and spin populations come from the DFT code's own form of intrinsic atomic orbitals, and bond orders are Wiberg–Mayer indices in similar orbitals.", "spin_orbit_coupling": "Only degenerate radicals' first-order lowering is counted, from their PBE0 orbitals, or for a free atom from the DFT code's built-in PBE atom."}, "check_against_measurements": "This reaction counts as unchecked, as the check had too few cases like it. On 30 measured exchange enthalpies (nearly all the mean, per ligand, of replacing all of a centre's halides, methyls or hydrides with HF or water), ωB97M-V is off by a mean of 5 kJ/mol (11%), and passes the marks that were set beforehand.", "check_of_the_search": "Of 139 random reactions that were searched again, with 2.5 times the effort and other random starts, 0 of 263 species and 2 of 32 saddles came out over 4 kJ/mol lower. The largest fall in a barrier was 41 kJ/mol (13%). The reaction enthalpies moved by a mean of 0.1 kJ/mol (0.04%). That leaves out 1 whose repeat hadn't ended.", "products_less_reactants": {"enthalpy_at_298_K_kJ_per_mol": {"ωB97M-V": 3.1, "PBE0-D3(BJ)": 3.8, "r²SCAN-D4": 6.0, "ωB97M(2)": 5.1, "CCSD(T)": 10.6}, "agreement": "The 5 values leave its sign open, as at least one is within 4 kJ/mol of zero. They span 8 kJ/mol.", "its_parts_kJ_per_mol": {"ωB97M-V electronic energy": 1.2, "spin–orbit shift": 0.0, "PBE0-D3(BJ) zero-point energy": 5.8, "heating to 298 K": -3.9}, "PBE0-D3(BJ)_entropy_at_298_K_J_per_mol_K": 43, "ωB97M-V_Gibbs_energy_at_1_bar_kJ_per_mol": {"298 K": -10, "500 K": -21, "700 K": -33}, "D3(BJ)_dispersion's_part_of_PBE0's_value_kJ_per_mol": 10.8}, "barrier": {"path": "One step, in the reactant's spin, in which one molecule of the co-reactant binds to the centre, and passes a hydrogen to the leaving ligand's donor atom. No other mechanism was searched, and one may be faster. Any complex of the two reactants isn't calculated here. Where a Lewis acid meets a base such as NH3 or H2O, the barrier from their complex can be higher by 100 kJ/mol or more.", "search": "It's the lowest found in 48 tries with the learned potential OrbMol-v2, refined in PBE0-D3(BJ). Only the potential's own saddle, which lies close by, was followed downhill to both sides.", "check_against_measurements": "This kind of step is unchecked, as the check had no such case. A check on 9 measured activation energies (of β-hydride elimination from alkyls of B, Al and Ga, and of the decay of SiH4, Si2H6 and GeH4) missed its marks, as only 5 gave a saddle in PBE0. With ωB97M-V added for such saddles, 9 of the same cases give one, and ωB97M-V is off by a mean of 10 kJ/mol (6.3%), and most on Si2H6, whose saddle lies under its products. Its changes between like molecules are 83% off, and too few are clear for a verdict.", "from_the_separate_reactants_to_the_saddle_without_tunnelling": {"enthalpy_at_298_K_kJ_per_mol": {"ωB97M-V": 9.2, "PBE0-D3(BJ)": -0.2, "r²SCAN-D4": -1.0, "ωB97M(2)": 10.2, "CCSD(T)": 3.2}, "agreement": "The 5 values leave its sign open, as at least one is within 4 kJ/mol of zero. They span 11 kJ/mol, or 122% of ωB97M-V's.", "its_parts_kJ_per_mol": {"ωB97M-V electronic energy": 16.3, "spin–orbit shift": 0.0, "PBE0-D3(BJ) zero-point energy": -1.4, "heating to 298 K": -5.7}, "PBE0-D3(BJ)_entropy_at_298_K_J_per_mol_K": -158, "ωB97M-V_Gibbs_energy_at_1_bar_kJ_per_mol": {"298 K": 56, "500 K": 88, "700 K": 118}, "D3(BJ)_dispersion's_part_of_PBE0's_value_kJ_per_mol": -16.1}, "saddle_in_PBE0-D3(BJ)": {"imaginary_wavenumber_cm⁻¹": 1329, "breaking": [{"bond": "N–H", "length_Å": 1.277, "order": 0.48}, {"bond": "Zn–N", "length_Å": 2.03, "order": 0.28}], "forming": [{"bond": "N–H", "length_Å": 1.342, "order": 0.41}, {"bond": "Zn–N", "length_Å": 2.025, "order": 0.28}], "moving_hydrogen's_intrinsic_charge_e": 0.27, "centre's_intrinsic_charge_e": 1.38, "atoms_Å": "Zn 0.000 0.000 0.000; C 0.696 0.945 -2.955; C 0.115 -0.455 -2.967; N -0.655 -0.736 -1.775; C -1.215 -2.069 -1.808; C -2.037 -2.375 -0.572; H -0.090 1.701 -2.895; H 1.371 1.086 -2.104; H 1.272 1.134 -3.862; H -0.517 -0.578 -3.860; H 0.932 -1.185 -3.074; H -1.844 -2.191 -2.703; H -0.412 -2.817 -1.903; H -2.449 -3.384 -0.619; H -2.873 -1.678 -0.470; H -1.427 -2.312 0.335; C 2.291 -2.001 -0.135; C 2.383 -1.163 1.122; N 1.325 -0.197 1.243; C 1.446 0.577 2.448; C 0.352 1.607 2.614; H 1.353 -2.563 -0.166; H 3.112 -2.718 -0.184; H 2.338 -1.375 -1.030; H 2.387 -1.837 1.997; H 3.365 -0.659 1.139; H 2.424 1.090 2.475; H 1.444 -0.088 3.330; H 0.487 2.169 3.540; H -0.633 1.134 2.646; H 0.354 2.320 1.785; N -1.665 1.075 -0.413; H -1.477 0.240 -1.359; H -2.494 0.957 0.156; H -1.587 2.059 -0.636"}}, "rates": {"method": "Transition-state theory for this one path, with no tunnelling or recrossing, for a free precursor molecule in 100 Pa of the co-reactant. It's capped where the step or its reverse would outrun the collisions of hard spheres 5 Å across. Where the two bind by over about 90 kJ/mol, most of the precursor can be held as their complex, and reacts more slowly than this. It's the forward rate alone, in the high-pressure limit, so a small molecule at a reactor's pressure can be far slower, and a surface far faster. The rates aren't checked against measurements, and an error of 10 kJ/mol changes one 8-fold at 300 °C. The methods share their entropies, whose error can be tenfold too, and isn't in the spread.", "200 °C": {"log10_of_the_rate_per_s": {"ωB97M-V": 0.8, "PBE0-D3(BJ)": 1.8, "r²SCAN-D4": 1.9, "ωB97M(2)": 0.6, "CCSD(T)": 1.4}, "spread_across_methods_in_powers_of_ten": 1.2, "in_ωB97M-V": {"set_by": "the saddle", "ΔH_kJ_per_mol": 10, "log10_of_the_prefactor_of_exp(−ΔH/RT)_per_s": 1.8}}, "300 °C": {"log10_of_the_rate_per_s": {"ωB97M-V": 1.0, "PBE0-D3(BJ)": 1.9, "r²SCAN-D4": 2.0, "ωB97M(2)": 1.0, "CCSD(T)": 1.6}, "spread_across_methods_in_powers_of_ten": 1.0, "in_ωB97M-V": {"set_by": "the saddle", "ΔH_kJ_per_mol": 11, "log10_of_the_prefactor_of_exp(−ΔH/RT)_per_s": 2.0}}, "400 °C": {"log10_of_the_rate_per_s": {"ωB97M-V": 1.3, "PBE0-D3(BJ)": 2.0, "r²SCAN-D4": 2.1, "ωB97M(2)": 1.2, "CCSD(T)": 1.7}, "spread_across_methods_in_powers_of_ten": 0.9, "in_ωB97M-V": {"set_by": "the saddle", "ΔH_kJ_per_mol": 12, "log10_of_the_prefactor_of_exp(−ΔH/RT)_per_s": 2.2}}}, "species": [{"species": "Zn(NEt2)2", "name": "bis(diethylamido)zinc", "formula": "C8H20N2Zn", "spin": "singlet", "starts_relaxed": {"by the learned potential": 52, "by DFT, until clearly higher": 1}, "in_PBE0-D3(BJ)": {"bonds_to_the_centre": [{"ligand": "NEt2", "count": 2, "distances_Å": {"Zn–N": 1.801}, "bond_order": 0.53, "relaxed_force_constant_N_per_m": 347, "ligand's_intrinsic_charge_e": -0.67}], "angles_degrees": {"N–Zn–N": [180]}, "centre's_charge_e": {"intrinsic": 1.34, "Bader": 1.07}, "dipole_moment_D": 0.01, "highest_filled_level_eV": -5.58, "orbital_gap_eV": 5.37, "zero_point_energy_kJ_per_mol": 723.9, "entropy_at_298_K_J_per_mol_K": 520, "strongest_harmonic_infrared_bands_[cm⁻¹,km/mol]": [[1228, 154], [1252, 182], [2941, 566], [2943, 231], [3123, 157]], "atoms_Å": "Zn 0.000 0.000 0.000; C 0.384 1.466 -2.598; C -0.771 0.494 -2.704; N -0.997 -0.228 -1.482; C -2.091 -1.156 -1.560; C -2.306 -1.910 -0.266; H 0.200 2.210 -1.816; H 1.316 0.944 -2.359; H 0.536 2.002 -3.536; H -1.679 1.048 -2.995; H -0.573 -0.206 -3.533; H -3.023 -0.628 -1.825; H -1.922 -1.882 -2.373; H -3.141 -2.607 -0.349; H -2.528 -1.223 0.556; H -1.416 -2.488 0.003; C 2.443 -1.599 0.718; C 2.159 -0.561 1.780; N 0.994 0.227 1.484; C 0.706 1.220 2.481; C -0.517 2.043 2.143; H 1.605 -2.295 0.616; H 3.330 -2.184 0.964; H 2.616 -1.129 -0.255; H 2.042 -1.067 2.753; H 3.044 0.089 1.890; H 1.568 1.898 2.608; H 0.557 0.744 3.465; H -0.717 2.789 2.914; H -1.405 1.409 2.058; H -0.384 2.573 1.195"}}, {"species": "NH3", "name": "ammonia", "formula": "H3N", "smiles": "N", "spin": "singlet"}, {"species": "Zn(NH2)(NEt2)", "name": "amido(diethylamido)zinc", "formula": "C4H12N2Zn", "spin": "singlet", "starts_relaxed": {"by the learned potential": 32, "by DFT, until clearly higher": 1}, "in_PBE0-D3(BJ)": {"bonds_to_the_centre": [{"ligand": "NH2", "count": 1, "distances_Å": {"Zn–N": 1.801}, "bond_order": 0.58, "relaxed_force_constant_N_per_m": 303, "ligand's_intrinsic_charge_e": -0.66}, {"ligand": "NEt2", "count": 1, "distances_Å": {"Zn–N": 1.8}, "bond_order": 0.53, "relaxed_force_constant_N_per_m": 348, "ligand's_intrinsic_charge_e": -0.68}], "angles_degrees": {"N–Zn–N": [176]}, "centre's_charge_e": {"intrinsic": 1.33, "Bader": 1.06}, "dipole_moment_D": 0.88, "highest_filled_level_eV": -5.68, "orbital_gap_eV": 5.26, "zero_point_energy_kJ_per_mol": 427.8, "entropy_at_298_K_J_per_mol_K": 422, "strongest_harmonic_infrared_bands_[cm⁻¹,km/mol]": [[413, 124], [1227, 84], [1249, 73], [2947, 333], [3125, 67]], "atoms_Å": "Zn 0.000 0.000 0.000; N -1.128 -1.142 0.816; H -0.726 -1.876 1.379; H -1.906 -0.749 1.325; C 1.879 2.036 1.188; C 1.966 2.048 -0.322; N 1.086 1.091 -0.933; C 1.152 1.085 -2.370; C 0.214 0.070 -2.987; H 0.865 2.276 1.524; H 2.555 2.769 1.629; H 2.149 1.054 1.589; H 3.010 1.854 -0.621; H 1.739 3.064 -0.685; H 0.910 2.085 -2.768; H 2.181 0.873 -2.705; H -0.825 0.280 -2.717; H 0.457 -0.943 -2.654; H 0.281 0.083 -4.076"}}, {"species": "HNEt2", "name": "diethylamine", "formula": "C4H11N", "smiles": "CCNCC", "spin": "singlet"}], "run_times": ["search over shapes, conformers and spins, with the learned potential OrbMol-v2, 4 runs (4 to 31 atoms): 11 to 219 s each on 4 vCPUs (AMD EPYC).", "PBE0-D3(BJ) relaxations and vibrations, in the DFT code (31 atoms): 205 s on 16 vCPUs (AMD EPYC).", "single points in four functionals, with PBE0's charges and bond orders, in the DFT code, 2 runs (31 to 35 atoms): 132 to 209 s each on 16 vCPUs (AMD EPYC).", "PBE0-D3(BJ) relaxations and vibrations, in the DFT code, 2 runs (4 to 16 atoms): 7 to 40 s each on 4 vCPUs (AMD EPYC).", "single points in four functionals, with PBE0's charges and bond orders, in the DFT code, 2 runs (4 to 16 atoms): 15 to 66 s each on 4 vCPUs (AMD EPYC).", "PBE0-D3(BJ) relaxations and vibrations, in the DFT code (19 atoms): 139 s on 8 vCPUs (AMD EPYC).", "single points in four functionals, with PBE0's charges and bond orders, in the DFT code (19 atoms): 125 s on 8 vCPUs (AMD EPYC).", "CCSD(T) in a triple-zeta basis, and MP2 in a quadruple-zeta one, in the DFT code, 2 runs (31 to 35 atoms): 43 to 64 s each on one H200.", "CCSD(T) in a triple-zeta basis, and MP2 in a quadruple-zeta one, in the DFT code (4 atoms): 3 s on 4 vCPUs (AMD EPYC).", "CCSD(T) in a triple-zeta basis, and MP2 in a quadruple-zeta one, in the DFT code, 2 runs (16 to 19 atoms): 30 to 428 s each on 16 vCPUs (AMD EPYC).", "search for the saddle point, with the learned potential OrbMol-v2 (35 atoms): 1,068 s on 4 vCPUs (AMD EPYC).", "PBE0-D3(BJ) saddle search and vibrations, in the DFT code (35 atoms): 222 s on 16 vCPUs (AMD EPYC)."]}